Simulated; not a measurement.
{"formula": "Bi2ZnO4", "space_group": "C2/m", "property": "electric field gradients and quadrupole couplings", "method": {"name": "r²SCAN+rVV10", "program": "dft", "known_error": "In our tests on 74 crystals, 83 quadrupole couplings of various elements lay typically 10% from the measured ones, and within 25% four times in five, though small ones can be far off."}, "notes": ["The gradients are for atoms at rest. Vzz is the tensor's principal value of largest size. A coupling is the size of eQVzz/h, for the isotope's tabulated quadrupole moment Q (Stone, IAEA, INDC(NDS)-0833, 2021, and for Bi arXiv:2503.19488). A site's number counts its element's sites in the structure's order. The gradients are calculated with harder PAW data than usual, which can change the gradients at elements other than Bi by about a tenth.", "Spin–orbit coupling is left out, which can move the gradients at and beside Bi. In our tests it moved some heavy elements' by next to nothing, and Bi's in Bi₂Se₃ by over half.", "The remaining notes are on the crystal's structure and ground state.", "The gap of an oxide of Zn, Cd, In or tetravalent Sn in r²SCAN+rVV10 is often half the real one.", "With spin–orbit coupling a gap in r²SCAN+rVV10 is usually too narrow, so it needn't be nearer the real one than the gap without."], "caution": "The crystal's structure or ground state is in some doubt; see the notes after the results.", "values": {"sites": {"Bi1": {"Vzz_1e21_V_per_m2": -47.0, "asymmetry": 0.45, "Vzz_axis": "at 20° to its shortest bond (to O)", "isotope": "209Bi", "quadrupole_coupling_size_MHz": 479, "highest_NQR_line_MHz": 78.5}, "Bi2": {"Vzz_1e21_V_per_m2": -55.3, "asymmetry": 0.36, "Vzz_axis": "at 18° to its shortest bond (to O)", "isotope": "209Bi", "quadrupole_coupling_size_MHz": 564, "highest_NQR_line_MHz": 93.1}, "Zn1": {"Vzz_1e21_V_per_m2": -11.2, "asymmetry": 0.33, "isotope": "67Zn", "quadrupole_coupling_size_MHz": 33.2, "highest_NQR_line_MHz": 9.74}, "Zn2": {"Vzz_1e21_V_per_m2": -8.28, "asymmetry": 0.53, "isotope": "67Zn", "quadrupole_coupling_size_MHz": 24.4, "highest_NQR_line_MHz": 6.99}, "O1": {"Vzz_1e21_V_per_m2": -4.15, "asymmetry": 0.25, "isotope": "17O", "quadrupole_coupling_size_MHz": 2.57, "highest_NQR_line_MHz": 0.762}, "O2": {"Vzz_1e21_V_per_m2": -3.5, "asymmetry": 0.27, "isotope": "17O", "quadrupole_coupling_size_MHz": 2.17, "highest_NQR_line_MHz": 0.642}, "O3": {"Vzz_1e21_V_per_m2": 3.66, "asymmetry": 0.43, "isotope": "17O", "quadrupole_coupling_size_MHz": 2.27, "highest_NQR_line_MHz": 0.658}, "O4": {"Vzz_1e21_V_per_m2": 2.81, "asymmetry": 0.62, "isotope": "17O", "quadrupole_coupling_size_MHz": 1.74, "highest_NQR_line_MHz": 0.49}}}, "structure": {"cell": {"a": 10.201, "b": 3.371, "c": 13.038, "beta": 112.34}, "sites": [["Bi", "4i", 0.2123, 0, 0.3657], ["Bi", "4i", 0.3422, 0, 0.1346], ["Zn", "2a", 0, 0, 0], ["Zn", "2c", 0, 0, 0.5], ["O", "4i", 0.0098, 0, 0.8529], ["O", "4i", 0.1547, 0, 0.6522], ["O", "4i", 0.3411, 0, 0.9696], ["O", "4i", 0.3744, 0, 0.53]], "relaxed_in": "r²SCAN+rVV10", "starting_structure": "a guess, made by putting other elements into a structure that a learned potential had relaxed, and scaling its cell"}, "ground_state": {"method": "r²SCAN+rVV10", "program": "dft", "energy_above_hull_meV_per_atom": 84, "magnetic_order": "none"}, "notes_on_the_results": {"notes": ["By Löwdin's projections, Bi1's p orbital along the axis of Vzz holds 0.68 electrons, and the two across it 0.55 each on average; Bi2's p orbital along the axis of Vzz holds 0.71 electrons, and the two across it 0.54 each on average. These counts move charge from anions to cations, so they compare only between sites with like neighbours, and to about 0.03 electron. In our tests an imbalance of under 0.2 electron followed the gradient poorly.", "The remaining notes are on the crystal's structure and ground state.", "The crystal's relaxation moved far from the starting structure.", "Another structure of this formula, one built by analogy with a form of ZnSb₂O₄, in space group P4_2/mbc, lies 30 meV per atom below the crystal."]}, "run_times": {"this_property": ["r²SCAN+rVV10 single point with electric field gradients (14 atoms, 225 k-points, 800 eV cutoff): 22 s on 16 vCPUs (AMD EPYC).", "r²SCAN+rVV10 single point (14 atoms, 225 k-points): 11 s on 16 vCPUs (AMD EPYC).", "Together these used 8.8 vCPU-minutes."]}}